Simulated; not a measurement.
{"formula": "Ba3SrMg2Si4O14", "space_group": "Cm", "property": "lattice thermal conductivity", "of": {"temperature_K": 300}, "method": {"name": "the phonons' Boltzmann equation with three-phonon, four-phonon and isotope scattering, and wave-like tunnelling between branches, on forces from r²SCAN", "program": "The DFT code, phono3py 4.13 and FourPhonon 1.3, with our own scripts for the force constants", "known_error": "In our test of r²SCAN near 300 K on 44 crystals that are bonded in three dimensions, it lay typically 13% above single crystals' measured values and 50% above polycrystals', and one in ten was off by a factor of 2."}, "notes": ["Ba and Sr are ordered here on sites with like surroundings, over which a real sample may mix them at random. The conductivity is the ordered model's. Scattering by disorder is left out, so the disordered alloy's may be several times lower, above all where it mixes unlike masses.", "The conductivity is a mean over directions, for the perfect lattice as it is at 0 K, whether or not that survives to this temperature.", "The force constants were fitted to the forces in 142 randomly displaced supercells, with Born charges found by perturbation theory with r²SCAN.", "The strongest bonds set the cubic forces' share, which says little of a loosely held atom.", "The carriers' medians are weighted by the heat that each mode carries, and that of the free path needn't be the product of the other two. These medians follow whichever modes still carry the heat, so more scattering can raise them.", "Branches are counted from the lowest at each wavevector.", "The phonons' mesh has 162 wavevectors, and a listed mode's share of the heat is that of all its equivalent wavevectors together. The modes nearest Γ also stand for the longer waves that the mesh misses, so their shares, and those of the lowest frequencies, depend on the mesh.", "Tunnelling between branches is in the conductivity, and is left out of the shares of the heat and of the medians.", "An element's sites are numbered in the order in which the structure lists them.", "Wavevectors q are in the reciprocal axes of the conventional cell.", "The remaining notes are on the crystal's structure and ground state.", "The gap in r²SCAN is typically 20 to 30% too narrow, by our tests."], "structure": {"cell": {"a": 11.496, "b": 11.617, "c": 5.345, "beta": 90.53}, "sites": [["Ba", "2a", 0, 0, 0], ["Ba", "4b", 0.1613, 0.3345, 0.9776], ["Sr", "2a", 0.3289, 0, 0.9949], ["Mg", "4b", 0.413, 0.2492, 0.4835], ["Si", "2a", 0.5185, 0, 0.4359], ["Si", "2a", 0.7974, 0, 0.4444], ["Si", "4b", 0.1694, 0.1354, 0.5338], ["O", "2a", 0.1695, 0, 0.6394], ["O", "2a", 0.5114, 0, 0.7358], ["O", "2a", 0.6583, 0, 0.3515], ["O", "2a", 0.8015, 0, 0.7447], ["O", "4b", 0.0522, 0.191, 0.6547], ["O", "4b", 0.173, 0.1354, 0.2332], ["O", "4b", 0.2819, 0.191, 0.6767], ["O", "4b", 0.3521, 0.3863, 0.3103], ["O", "4b", 0.4649, 0.1132, 0.2949]], "relaxed_in": "r²SCAN", "starting_structure": "a calculated one from the Materials Project"}, "values": {"conductivity_W_per_m_K": 2.7, "conductivity_by_axis_W_per_m_K": {"a": 3.1, "b": 3.0, "c": 2.1}, "isotopically_pure_conductivity_W_per_m_K": 2.7, "conductivity_in_100_nm_grains_W_per_m_K": 2.0, "conductivity_by_axis_within_one_100_nm_grain_W_per_m_K": {"a": 2.2, "b": 2.2, "c": 1.5}, "frequency_below_which_heat_is_carried_in_100_nm_grains_cm-1": {"50%": 57, "90%": 457}, "percent_of_heat_by_the_lowest_three_branches_in_100_nm_grains": 62, "lattice_thermal_diffusivity_mm2_per_s": 1.4, "isochoric_heat_capacity_MJ_per_m3_K": 1.97, "heat_carriers": {"median_free_path_nm": 36, "median_speed_km_per_s": 2.8, "median_lifetime_ps": 13, "percent_of_heat_capacity_that_carries_half_the_heat": 0.51}, "frequency_below_which_heat_is_carried_cm-1": {"50%": 52, "90%": 335}, "percent_of_heat_by_frequency_cm-1": {"0 to 50": 48, "50 to 100": 29, "100 to 150": 3, "150 to 200": 3, "200 to 250": 2, "250 to 300": 3, "300 to 350": 2, "350 to 400": 2, "400 to 450": 0, "450 to 500": 3, "over 500": 4}, "percent_of_heat_by_branch": {"1": 28, "2": 25, "3": 21, "4": 2, "5": 1, "6": 0, "7 to 72": 23}, "modes_that_carry_the_most_heat": [{"branch": 3, "at": "q = (0, 0, 1/9)", "equivalent_wavevectors": 2, "frequency_cm-1": 40, "speed_km_per_s": 5.6, "lifetime_ps": 24, "percent_of_heat": 6.2}, {"branch": 1, "at": "q = (1/3, 0, 0)", "equivalent_wavevectors": 2, "frequency_cm-1": 29, "speed_km_per_s": 2.8, "lifetime_ps": 56, "percent_of_heat": 6.0}, {"branch": 3, "at": "q = (0, 1/3, 0)", "equivalent_wavevectors": 2, "frequency_cm-1": 55, "speed_km_per_s": 4.8, "lifetime_ps": 18, "percent_of_heat": 5.4}, {"branch": 3, "at": "q = (1/3, 0, 0)", "equivalent_wavevectors": 2, "frequency_cm-1": 57, "speed_km_per_s": 4.9, "lifetime_ps": 17, "percent_of_heat": 5.4}, {"branch": 1, "at": "q = (0, 1/3, 0)", "equivalent_wavevectors": 2, "frequency_cm-1": 29, "speed_km_per_s": 2.8, "lifetime_ps": 43, "percent_of_heat": 4.6}, {"branch": 1, "at": "q = (0, 1/3, 1/9)", "equivalent_wavevectors": 4, "frequency_cm-1": 36, "speed_km_per_s": 2.8, "lifetime_ps": 19, "percent_of_heat": 3.0}, {"branch": 2, "at": "q = (1/3, 1/3, 0)", "equivalent_wavevectors": 4, "frequency_cm-1": 45, "speed_km_per_s": 2.9, "lifetime_ps": 16, "percent_of_heat": 2.8}, {"branch": 2, "at": "q = (0, 1/3, 1/9)", "equivalent_wavevectors": 4, "frequency_cm-1": 37, "speed_km_per_s": 2.8, "lifetime_ps": 17, "percent_of_heat": 2.7}], "heat_capacity_weighted_anharmonic_linewidth_percent_of_frequency": 2.2, "cubic_forces_at_classical_thermal_displacements_percent_of_harmonic": 14, "four_phonon_percent_of_heat_carrying_phonons_scattering": 7, "tunnelling_percent_of_conductivity": 17}, "ground_state": {"method": "r²SCAN", "program": "dft", "energy_above_hull_meV_per_atom": 1, "magnetic_order": "none"}, "notes_on_the_results": {"notes": ["The conductivity would be 7% higher without four-phonon scattering, and unchanged in the relaxation-time approximation.", "Our own correction for the longest sound waves, which phono3py's mesh samples poorly, gives 18% of the conductivity.", "The grains' walls are taken to scatter every phonon. The conductivity in grains includes 0.47 W/(m K) of tunnelling, which was calculated again with the walls' scattering added to the modes' widths. The values by axis within one grain include tunnelling.", "Tunnelling isn't calculated again for the mean values without four-phonon scattering and with one isotope of each element, but is held at 0.47 W/(m K).", "By the fitted force constants, the lowest optical mode at Γ is 67 cm⁻¹, with 77% of its kinetic energy on Ba (48% on Ba2 and 28% on Ba1) and 18% on Sr; and the lowest mode of the waves that double the cell, at q = (1/2, 1/2, 0), is 57 cm⁻¹, with 64% of its kinetic energy on Ba (34% on Ba2 and 30% on Ba1) and 20% on O. A mode can be low because its atoms are heavy, so these shares needn't show which atom is held most loosely.", "A separate calculation of its harmonic spectrum, by frozen waves, found no imaginary mode at its own wavevectors."]}, "run_times": {"this_property": ["Drawing of randomly displaced supercells: 6 s on 4 vCPUs (AMD EPYC).", "r²SCAN single point, 146 runs: from 7 s (96 atoms, 2 k-points) to 38 s (120 atoms, 6 k-points) on 16 vCPUs, summing to 36 min.", "r²SCAN DFPT permittivity and Born charges with their ground state (24 atoms, 24 k-points, further k-points of its own for the field's response): 14 s on 16 vCPUs (AMD EPYC).", "phono3py and FourPhonon, phonon Boltzmann transport with three-phonon scattering and randomly sampled four-phonon processes, after a fit of force constants to given forces (24 atoms, 162 three-phonon q-points): 16 min on 16 vCPUs (AMD EPYC).", "Together these used 14 vCPU-hours."]}}